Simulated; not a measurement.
{"formula": "GaGeTe", "space_group": "R-3m", "property": "vacancy", "of": {"defect": "Te vacancy", "charge": 0}, "method": {"name": "r²SCAN+rVV10 supercell, relaxed in a fixed cell", "program": "dft", "known_error": "In 25 pure metals the vacancy's energy was 0.3 eV from the measured one on average and up to 1.1 eV off, and five vacancies other than O's in compounds with a gap were 0.2 to 1.1 eV too low; no alloy or metallic compound was checked, and of magnetic compounds only two oxides, whose O vacancies were 0.3 and 0.9 eV too high."}, "notes": ["It is in a supercell of 60 atoms that repeats every 10.7 Å.", "In the compound the chemical potential of Te is at most its element's, and wherever it is lower, the vacancy costs less by as much.", "Only the neutral defect was calculated, though in a crystal with a gap a charged one may cost less.", "The values leave out spin–orbit coupling.", "The remaining notes are on the crystal's structure and ground state.", "Without spin–orbit coupling, a narrow gap in r²SCAN+rVV10 of a compound of Sb, Te, Hg or Tl can be too wide as well as too narrow."], "values": {"formation_energy_with_its_atom_put_in_its_element_eV": 2.74, "the_same_with_no_atom_moved_eV": 3.28, "element_as": "trigonal Te (space group P3_121)", "change_of_net_moment_muB": 0.0}, "structure": {"cell": {"a": 4.05, "c": 35.078}, "sites": [["Ga", "6c", 0, 0, 0.2472], ["Ge", "6c", 0, 0, 0.178], ["Te", "6c", 0, 0, 0.3835]], "relaxed_in": "r²SCAN+rVV10", "starting_structure": "a calculated one from the Materials Project"}, "ground_state": {"method": "r²SCAN+rVV10", "program": "dft", "energy_above_hull_meV_per_atom": 0, "magnetic_order": "none"}, "notes_on_the_results": {"notes": ["Relaxing moves the nearest atoms: 3 Ga by between 0.51 Å inwards and 0.35 Å outwards. The only distance that shortens by 0.4 Å or more, to under 3.6 Å, is Ga–Ga, from 4.05 to 2.78 Å.", "The crystal's gap in r²SCAN+rVV10 is 0.53 eV, and the vacancy leaves no level deep in it, and no free electrons or holes. Its filled levels lie in the valence band or near it, so any electrons that it frees lie that low, which doesn't rule out a deep donor.", "A learned potential (PET-OMat) gave DFT its first guess, and found no other low minimum by pushing the atoms around this vacancy. From the undistorted crystal, DFT reached the same energy."]}, "run_times": {"this_property": ["The learned potential PET-OMat, relaxations of a supercell with a vacancy (59 atoms, 1 defect position): 39 s on 16 vCPUs (AMD EPYC).", "r²SCAN+rVV10 relaxation in a fixed cell, 3 runs (8 k-points): from 52 s (60 atoms, 5 steps) to 91 s (59 atoms, 10 steps) on 16 vCPUs (AMD EPYC), summing to 3.6 min.", "r²SCAN+rVV10 single point, 6 runs (59 atoms): from 30 s (8 k-points) to 1.9 min (36 k-points) on 16 vCPUs (AMD EPYC), summing to 7.0 min.", "r²SCAN+rVV10 single point, 2 runs (6 atoms): 9 s (80 k-points) and 21 s (360 k-points) on 4 vCPUs (AMD EPYC).", "Together these used 3.0 vCPU-hours.", "Its runs, timed or not, include those on the perfect crystal, but not any shared ones behind its element's energy."]}}